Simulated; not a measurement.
{"film": "RuAl", "face": "RuAl(110)", "precursor": "RuF5", "co_reactants": ["Al(CH3)3", "H2"], "about": "A calculated cycle of thermal atomic layer deposition (ALD), in growth on one face of the film itself, so it says nothing of nucleation on another material. Its values are calculated, and use a measurement only where they say so. The precursor and the process may never have been tried, and volatility wasn't calculated. * marks an adsorbed species, (g) a gas and (s) a solid. Formulas show which atoms are joined, and no multiple bonds.", "caveat": "In rev-vdW-DF2's tests of this slab with Cl, CO and an adatom, a finer k-mesh than the energies' moved an energy of adsorption by up to 0.007 eV (0.4%), a wider cell (where the site was the same) by 0.01 eV (0.6%), and more held layers by 0.05 eV (2.7%), where the percentages are of those energies' mean size. The clean slab has no moment in rev-vdW-DF2, but r²SCAN+rVV10 has a magnetic state that is 1 meV an atom lower, which isn't used.", "series": ["Thermal ALD on RuAl(110) with Al(CH3)3 and then H2, in which the metal's precursor changes", "Thermal ALD on RuAl(110) from RuF5, in which the co-reactant changes", "Thermal ALD from RuF5 and Al(CH3)3 and then H2, in which the film or its face changes"], "conditions": "RuF5 at 10 Pa for 2 s, then Al(CH3)3 at 100 Pa for 10 s, then H2 at 100 Pa for 10 s, each followed by 5 s in vacuum. Single RuF5 units are in equilibrium with larger molecules, which are taken to land as such units with no barrier. Single Al(CH3)3 units are in equilibrium with larger molecules, which are taken to land as such units with no barrier.", "method": {"slab": "The slab was cut from the crystal at rev-vdW-DF2's lattice (a = 2.993 Å), and is 6.3 Å thick, with its lowest 50% of atoms held and Al and Ru outermost. In rev-vdW-DF2 its surface energy is 42% above that of the lowest face that was tried, (100), at chemical potentials midway between those of the film's equilibria with its two neighbouring solids.", "dft": "Plane-wave PAW DFT in our DFT code. Each adsorbed fragment and each step was calculated alone on a slab about 11 to 14 Å wide. Learned potentials proposed poses and paths, and rev-vdW-DF2 gave the structures and the adsorbates' harmonic vibrations. r²SCAN+rVV10, optB88-vdW and RPBE are single points on those. optB88-vdW is close kin to rev-vdW-DF2, so their agreement shows little. RPBE has no dispersion, and can leave a molecule unbound on those structures, which acts as a false barrier to its landing, so its kinetics means little for bulky precursors. r²SCAN+rVV10 would make this slab a magnet, so for states with a moment it ran without spin, and rev-vdW-DF2's change with spin was added. ", "network": "The steps were listed by rule: the loss of each ligand, the scissions of small fragments, chosen transfers of H and of ligands, and the ways to volatile products. A step outside that list may be faster. A metal complex or silane that any of our cycles doses is taken only in the pose in which it lands, even where a step makes it on the face. Some have a form that is lower by 0.2 to about 2 eV, so such a step can be far too slow. No step here joins C* to C2*, which can matter. The co-reactant by itself runs on all this cycle's steps, which depend on the precursor's ligands, so its own deposit, and whether growth counts as self-limited, can differ greatly between cycles on one face.", "rates": "Harmonic transition-state theory, on the adsorbates' own modes less a saddle's lowest, with those under 50 cm⁻¹ raised to that, and ideal gases with their full entropy. There's no tunnelling, and equivalent paths count once. Diffusion and a molecule's landing in its adsorbed state are assumed to have no barrier. An atom joins or leaves a solid, with no barrier, as a bare adatom. On a flat face a lone one usually lies well above the solid, so the last ligand may leave more easily at a real step or island. A metal atom can also do so with one of the face's O, as at a kink, and in a further run with one halogen. Either can give etching, which may or may not be real. Where DFT's layers of a compound film's own elements, or of Al or Zn, gather into islands, atoms also pass straight between those and the solids, which can speed etching as well as growth, though a step's values are a lone adatom's. Other atoms first have to leave theirs.", "simulation": "Our own mean-field rate equations, with 15 sites a nm² and nothing fitted to measurements, ran from the clean face for up to 100 cycles. Residues can go on building up for thousands, so even a growth that isn't marked as still changing may later fall, or stop. By-products never return, one with a metal, Si or B but no C or H leaves no faster than its vapour pressure in that functional allows (where it isn't also a reactant, and the calculated solids and 100 Pa of O2 can make it up; RPBE's is often many powers of ten above the others', and can give false etching), and the face keeps its structure. In a cycle, residues stay on top and block the face, and a solid that their chemical potentials favour is only noted. The precursor was also run by itself, on the steps that all its cycles on this face share, and once more with its metal's carbides, nitrides, oxides and phosphides free to grow and one atomic layer of the film within reach. Any carbon of its own can also become graphite, with no barrier, in a third such run, and in no other. In those three its own O, and its N except on a nitride, are crowded as its other fragments are. No other solid has a surface of its own, so the model can miss the growth of an oxide that ends a real window. The cycles ended sooner only where they repeated exactly, or were very slow to integrate. Any others are marked as still changing if their deposit varied by over 5% plus 0.005 atoms a nm² in the last 30, unless they swing. A swing's mean can depend on the time steps. The metal and each calculated compound of the film's two elements can grow, with no barrier to nucleation or to mixing, though a bare metal atom reaches a compound only through its pure solid, and one atomic layer of the earlier film can react in each cycle, or in the whole of a reactant's run by itself. Many windows rest on that depth. Bare foreign adatoms that are under 1e-20 a site name no solid, unless the face also holds islands of them, or bare carbon chains. A gas whose solids weren't calculated is assumed to have another halide's vapour pressure: RuF3 takes RhF3's and RuF4 takes RhF4's. In rev-vdW-DF2 at 300 °C, 37 pairs of one metal's like chlorides, bromides and iodides, of which at least one was under 100 Pa, differed by a mean 0.8 powers of ten (6% of the free energy of vaporisation), and Mo's and Rh's fluorides by up to 4.", "crowding": "A fragment's binding weakens as in DFT's layers of it, or of one with the same two or more atoms other than H, and steeply beyond the densest, which a small cell can make too sharp for a large ligand. Any other, and NH3, is raised by the layer's spreading pressure times its van der Waals footprint, and if it's volatile by at most its binding. Any attraction in DFT's layers is left out, unless single atoms gather into islands. A gas with a calculated vapour pressure counts as volatile above 1e-4 Pa, a sharp switch that can itself start or stop the growth. Only this cycle's own layers lend their curves, so another cycle on this face may crowd the same fragment differently. A molecule that may lie on top of the layer takes almost no room, so one that evaporates slowly can pile up past a layer. A metal complex's saddle is raised as its reactants are, and any other by the mean of its two sides. There are no hydrogen bonds between unlike species, so NH3 and H2O are hindered too much. In 5678 of our rev-vdW-DF2 calculations of a fragment or a saddle in a layer of another, made after this rule was chosen, the mean rise was 0.52 eV, and 0.80 eV by this rule, whose mean error was 0.50 eV (77% of the rises' mean size). 40% of those layers were of O, CO, Cl or F, and 75% on pure metals. A full layer can jam, since a step's products need their whole size in it, which can give a false lack of growth. Growth can be very sensitive to those sizes: making one residue 7% smaller cut one cycle's a hundredfold, and giving fragments that differ only in H their own sizes, in place of one, moved some onsets by over 200 K, in several functionals alike. The model also assumes that H crowds only H, that bare metal atoms crowd only each other, that a co-reactant's own O, N, halogen, Si, B, Al or Zn species crowd only each other (but for O beside a halide or oxide precursor), and that all the rest crowd each other. In DFT's layers those groups do crowd each other. The assumption stands in for a real layer's defects and for reactions on top of it, so the groups' amounts can add up to more than a real face holds. One further run has a single group."}, "checks_against_measurements": ["This model missed our pass mark against published processes (70% of each outcome right, and temperatures within 50 K, better than guessing their median and 75% in order). So did an earlier version, whose cases guided its changes. It ran at its own doses, on flat faces, and is fitted to no case, but wasn't built blind to any. Growth counted, self-limited or not, at any temperature that the paper tried, unless one foreign solid stayed favoured. The figures are rev-vdW-DF2's. Its new cases are too few for a pass. Of 6 processes that grew the metal, it grew it in 3, but all of those are just old cases with one more dose. In 6 that grew an oxide or a nitride, it grew no metal, but nothing else either. For 7 precursors, its temperatures of decomposition were a mean 219 K from the published ones (42% of the absolute temperature; +162 K with its sign), or 120 K (23%; +40 K) if their carbon can become graphite, against 85 K for guessing their median. Many of the published ones are only upper bounds, and one is disputed. On the old cases, which are no test of the changes, it grew the metal in 19 of the 24 that did (RPBE in 4, and rev-vdW-DF2 in 2 if every adsorbate crowds every other), and wrongly in 3 of the 11 that didn't. It was off by 78 K (16%; +58 K) in 18 lowest reported temperatures of growth, against 47 K for guessing, and by 267 K (50%; +255 K) in 8 of decomposition, or 126 K (24%; +37 K) with graphite, against 86 K. Temperatures outside 50 to 650 °C count as those ends, and without graphite 9 of the 15 precursors didn't decompose below 650 °C. Most of the processes that grew the metal burn the ligands of Ru, Rh or Ir, and none confirms the model's growth from a chloride, or of a silicide or an aluminide.", "The model also missed our pass mark on published processes for Co, Cu, Ni, Pt, W and four nitrides, with no silicide or aluminide among them. They were listed beforehand, but the model was then changed after runs on closely related cycles, and a few weren't calculated. In rev-vdW-DF2 it grew the metal in 13 of 15 that did (7 if every adsorbate crowds every other, and 4 in RPBE), though two of those were only a Cu precursor's own decomposition. The count stayed at 13 until more of nitrogen's steps were added, which made it 14, but that came after these results had been seen, so the gain is no test. It grew the metal in just 2 of 12 more that had been set aside as poorer tests. It grew a conducting nitride in 2 of 10 that did, and only from 450 °C. Of 28 that gave an oxide, another nitride or nothing, it wrongly grew the conductor in 11 (4 with that crowding), and nothing in 14. With O₂ or O₃ as the only co-reactant, all 12 processes of Co, Cu, Ni and W really gave oxides, but it gave the metal in 7. It was off by a mean 122 K (23% of the absolute temperature; +89 K with its sign) in 11 lowest reported temperatures of growth, most of all on the nitrides, against 79 K for guessing their median. In 11 temperatures of decomposition, many only bounds and none on Cu or Ni, it was off by 264 K (51%; +264 K), or 135 K (26%; +84 K) with graphite, against 66 K. Those figures count as 650 °C the 2 that didn't grow below that, and the 7 that didn't decompose (1 with graphite).", "Against the tabulated enthalpies of 26 whole reactions of 12 precursors (halides, carbonyls and RuO₄), for each molecule of precursor, the mean absolute error was 1.57 eV (47% of the mean size) in rev-vdW-DF2, 1.59 (47%) in r²SCAN+rVV10, 1.94 (57%) in optB88-vdW and 1.76 (52%) in RPBE. Every one was too far uphill in every method, so the methods' spread doesn't show this error. VASP repeated three of them in all but RPBE, and was a further 0.05 to 0.36 eV uphill (2% to 13% of the error). In rev-vdW-DF2, 93 differences between them of over 0.3 eV (5.1 on average) were 15% off, and 95% had the right sign. So rev-vdW-DF2 missed our pass mark (0.5 eV and 15%). For 3 that burn two precursors' ligands, the mean absolute error was 5.53 eV (8.9% of the mean size) in rev-vdW-DF2, 4.46 (7.1%) in r²SCAN+rVV10, 5.67 (9.1%) in optB88-vdW and 4.88 (7.8%) in RPBE. So rev-vdW-DF2 missed our pass mark (the same).", "Against 15 barriers of small molecules on Ru, Rh, Ir and NiAl, derived from measurements (three are those of functionals that match molecular beams, one of them RPBE), the mean absolute error was 0.41 eV (46% of the mean size) in rev-vdW-DF2, 0.50 (55%) in r²SCAN+rVV10, 0.35 (39%) in optB88-vdW and 0.16 (18%) in RPBE. On average rev-vdW-DF2 put the 7 from the gas 0.56 eV (77%) too low, the 5 splittings on the surface 0.29 eV (31%) too low and the 3 recombinations 0.28 eV (22%) too high. In rev-vdW-DF2, 29 differences between them of over 0.2 eV (0.87 on average) were 58% off, and 86% had the right sign. So rev-vdW-DF2 missed our pass mark (0.2 eV and 25%, with differences under 50% off and 85% right in sign). RPBE met it. Trends between faces are barely tested. No measured case had a halogen, a precursor or a large ligand, or was on Mo or a silicide.", "Against 9 binding energies of H, O and small molecules on Ru, Rh and Ir, derived from measurements, the mean absolute error was 0.33 eV (29% of the mean size) in rev-vdW-DF2, 0.49 (43%) in r²SCAN+rVV10, 0.33 (29%) in optB88-vdW and 0.29 (25%) in RPBE. In rev-vdW-DF2, all of them were too strong. RPBE's error is mostly that of NH₃ and two alkanes, which it binds too weakly or not at all. In rev-vdW-DF2, 7 differences between them of over 0.2 eV (0.61 on average) were 25% off, and 100% had the right sign. So rev-vdW-DF2 missed our pass mark (0.2 eV and 25%, with differences under 50% off and 85% right in sign). Trends between faces are barely tested. No measured case had a halogen, a precursor or a large ligand, or was on Mo or a compound."], "this_network": {"fragments": 48, "steps": {"with a saddle": 66, "with no saddle on their lowest proposed path": 5, "with an estimated top": 3, "dropped, since a fragment of theirs falls apart by itself": 2}, "layers": 11}, "how_steps_are_given": "All are for the bare face, and count from reactants that lie apart, so crowding changes them. A rate is the constant times each reactant's coverage, and a landing's is for one site at its dose's pressure. The lists of fastest steps rank only scissions, chosen transfers and desorption, and not additions or most other reverse steps, which may be faster.", "cycle": {"simulation": "rev-vdW-DF2's at 200 °C", "outcome": "self-limited growth, off the film's composition, with solid AlF3 favoured", "its last cycle's balance for each Ru atom, to two figures, without traces but with side reactions, which an endless supply of gas can make huge": "1.5 [RuF5]2(g) + 0.069 RuF5(g) + 0.15 Al(CH3)3(g) + 3.4 H2(g) → Ru(s) + 0.14 Al(CH3)2F(g) + 2 RuF4(g) + 0.045 CH3(g) + 6.9 HF(g)", "doubt": "On a real face they may stay, or react in another way.", "route": "One closed route along that cycle's net flows, for one unit of Ru. Others run beside it, so its net reaction needn't be the balance. On balance this route takes up no Al(CH3)3.", "net": {"reaction": "1/2 [RuF5]2(g) + 5/2 H2(g) → Ru(s) + 5 HF(g)", "electronic energy, and free energy at 200, 300 and 400 °C with each gas at 1 bar, in eV": {"rev-vdW-DF2": [-3.47, -4.71, -5.02, -5.33], "r²SCAN+rVV10": [-2.96, -4.19, -4.51, -4.81], "optB88-vdW": [-3.06, -4.29, -4.6, -4.91], "RPBE": [-3.54, -4.77, -5.09, -5.39]}, "by_other_methods": {"about": "Enthalpy at 298 K, partly from measurement. The gases and the solid's free atoms are in each method, in Gaussians, with rev-vdW-DF2's vibrations. It has no spin–orbit coupling, whose lowering of a heavy atom would put deposition further downhill. No rate or simulation uses it. Against the tabulated enthalpies of 12 reductions of gaseous halides and oxides by H₂, the mean absolute error was 0.46 eV (20% of the mean size) in ωB97M-V, 0.55 (23%) in ωB97M(2) and 0.35 (15%) in CCSD(T). So ωB97M-V missed our pass mark (0.5 eV and 15%). On the 26 reactions by which the slabs' methods were checked, the mean absolute error was 0.72 eV (21% of the mean size) in ωB97M-V, 0.85 (25%) in ωB97M(2) and 0.32 (9.4%) in CCSD(T). On the 3 that burn ligands, the mean absolute error was 1.68 eV (2.7% of the mean size) in ωB97M-V, 1.68 (2.7%) in ωB97M(2) and 0.32 (2.1%) in CCSD(T) (on the 1 that gave a value). No scored case had Rh or Ir.", "enthalpy_at_25_°C_eV": {"ωB97M-V": -4.84, "ωB97M(2)": -4.51}}}, "doses": [{"dose": "RuF5", "sum": "1/2 [RuF5]2(g) → Ru(s) + 5 F*", "steps": [{"step": "[RuF5]2(g) → 2 RuF5*", "times": "1/2", "rev-vdW-DF2": [-9.0, 0.0, 3.6, 3.3, 1.7], "r²SCAN+rVV10": [-8.93, 0.0, 3.6, 3.6, 3.3], "optB88-vdW": [-9.42, 0.0, 3.6, 3.4, 2.2], "RPBE": [-6.4, 0.0, 0.9, -1.3, -2.8]}, {"step": "RuF5* → RuF4* + F*, with no saddle by assumption", "note": "Many starts of RuF5* fell apart as they relaxed on the learned potential PET-MAD, so the simulation lets it split and rejoin with no saddle, beside any path that has one. DFT didn't test that.", "reaction_energy_eV": {"rev-vdW-DF2": -1.02, "r²SCAN+rVV10": -0.94, "optB88-vdW": -1.07, "RPBE": -0.89}}, {"step": "RuF4* → RuF3* + F*", "rev-vdW-DF2": [-0.66, 0.47, 7.8, 8.7, 9.3], "r²SCAN+rVV10": [-0.59, 0.41, 8.4, 9.2, 9.7], "optB88-vdW": [-0.52, 0.52, 7.2, 8.2, 8.9], "RPBE": [-0.73, 0.46, 7.8, 8.7, 9.3], "bonds_at_the_saddle": "Ru–F 2.43 Å", "log10_prefactor": 12.8}, {"step": "RuF3* → RuF2* + F*", "note": "In DFT further bonds parted beyond its top.", "rev-vdW-DF2": [-0.23, 0.59, 7.8, 8.9, 9.6], "r²SCAN+rVV10": [-0.15, 0.65, 7.2, 8.4, 9.2], "optB88-vdW": [-0.28, 0.58, 7.9, 9.0, 9.7], "RPBE": [-0.05, 0.5, 8.8, 9.7, 10.4], "bonds_at_the_saddle": "Ru–F 2.80 Å", "log10_prefactor": 14.1}, {"step": "RuF2* → RuF* + F*", "rev-vdW-DF2": [-0.14, 0.64, 7.0, 8.2, 9.0], "r²SCAN+rVV10": [-0.02, 0.67, 6.7, 7.9, 8.8], "optB88-vdW": [-0.09, 0.62, 7.1, 8.3, 9.1], "RPBE": [-0.23, 0.59, 7.5, 8.6, 9.4], "bonds_at_the_saddle": "Ru–F 2.77 Å", "log10_prefactor": 13.8}, {"step": "RuF* → Ru* + F*", "rev-vdW-DF2": [0.22, 0.42, 8.0, 8.8, 9.3], "r²SCAN+rVV10": [0.26, 0.42, 8.0, 8.8, 9.3], "optB88-vdW": [0.17, 0.34, 8.8, 9.4, 9.9], "RPBE": [0.47, 0.55, 6.6, 7.6, 8.3], "bonds_at_the_saddle": "Ru–F 2.63 Å", "log10_prefactor": 12.4}, {"step": "Ru* → Ru(s)", "reaction_energy_eV": {"rev-vdW-DF2": -1.53, "r²SCAN+rVV10": -1.58, "optB88-vdW": -1.46, "RPBE": -1.42}}]}, {"dose": "H2", "sum": "5/2 H2(g) + 5 F* → 5 HF(g)", "steps": [{"step": "H2(g) → H2*", "times": "5/2", "rev-vdW-DF2": [-0.78, 0.0, 5.8, 5.7, 5.7], "r²SCAN+rVV10": [-0.94, 0.0, 5.8, 5.7, 5.7], "optB88-vdW": [-0.69, 0.0, 5.8, 5.7, 5.7], "RPBE": [-0.56, 0.0, 5.8, 5.7, 5.7]}, {"step": "H2* + F* → HF* + H*", "times": "5/2", "note": "Its top is the highest of several saddles.", "rev-vdW-DF2": [0.74, 1.01, 1.6, 3.6, 5.0], "r²SCAN+rVV10": [0.71, 1.13, 0.4, 2.6, 4.2], "optB88-vdW": [0.8, 1.05, 1.2, 3.3, 4.7], "RPBE": [0.48, 0.77, 4.2, 5.7, 6.8], "bonds_at_the_saddle": "H–H 1.62 Å, H–F 0.97 Å", "log10_prefactor": 12.5}, {"step": "F* + H* → HF*", "times": "5/2", "rev-vdW-DF2": [1.26, 1.45, -2.1, 0.6, 2.4], "r²SCAN+rVV10": [1.37, 1.59, -3.6, -0.7, 1.4], "optB88-vdW": [1.3, 1.5, -2.7, 0.1, 2.0], "RPBE": [0.98, 1.3, -0.5, 1.9, 3.6], "bonds_at_the_saddle": "F–H 1.11 Å", "log10_prefactor": 13.3}, {"step": "HF* → HF(g)", "times": "5", "rev-vdW-DF2": [0.26, 0.26, 11.3, 11.7, 11.9], "r²SCAN+rVV10": [0.34, 0.34, 10.5, 11.0, 11.4], "optB88-vdW": [0.28, 0.28, 11.2, 11.6, 11.9], "RPBE": [0.05, 0.05, 13.0, 13.1, 13.1], "log10_prefactor": 14.0}]}]}, "competing_reactions": {"fastest_steps_of_each_reactant_and_ligand": {"RuF5*": [{"step": "RuF5* + Al* → RuF4* + AlF*", "rev-vdW-DF2": [-2.07, 0.0, 13.0, 13.1, 13.1], "r²SCAN+rVV10": [-2.1, 0.05, 12.6, 12.6, 12.7], "optB88-vdW": [-2.1, 0.0, 13.0, 13.1, 13.1], "RPBE": [-2.24, 0.0, 13.0, 13.1, 13.1], "bonds_at_the_saddle": "Ru–F 2.32 Å, F–Al 2.28 Å", "log10_prefactor": 13.1}, {"step": "RuF5* → RuF4* + F*", "note": "In DFT further bonds parted beyond its top.", "rev-vdW-DF2": [-1.02, 0.1, 12.6, 12.7, 12.9], "r²SCAN+rVV10": [-0.94, 0.13, 12.2, 12.4, 12.6], "optB88-vdW": [-1.07, 0.08, 12.7, 12.9, 13.0], "RPBE": [-0.89, 0.04, 13.0, 13.1, 13.1], "bonds_at_the_saddle": "Ru–F 2.27 Å", "log10_prefactor": 13.6}, {"step": "RuF5* + Al(CH3)2* → Al(CH3)2F* + RuF4*", "rev-vdW-DF2": [-1.58, 0.2, 9.8, 10.2, 10.5], "r²SCAN+rVV10": [-1.54, 0.11, 10.8, 11.0, 11.1], "optB88-vdW": [-1.66, 0.25, 9.3, 9.7, 10.1], "RPBE": [-1.47, 0.28, 9.0, 9.5, 9.9], "bonds_at_the_saddle": "Ru–F 2.18 Å, Al–F 3.40 Å", "log10_prefactor": 11.9}, {"step": "RuF5* → RuF5(g)", "rev-vdW-DF2": [5.42, 5.42, -39.0, -29.1, -22.2], "r²SCAN+rVV10": [5.55, 5.55, -40.4, -30.3, -23.2], "optB88-vdW": [5.67, 5.67, -41.7, -31.3, -24.0], "RPBE": [3.82, 3.82, -22.0, -15.0, -10.2], "log10_prefactor": 18.6}], "Al(CH3)3*": [{"step": "Al(CH3)3* → Al(CH3)2* + CH3*", "note": "In DFT further bonds parted beyond its top.", "rev-vdW-DF2": [-0.37, 0.09, 11.5, 11.6, 11.7], "r²SCAN+rVV10": [-0.41, 0.11, 11.2, 11.4, 11.5], "optB88-vdW": [-0.26, 0.11, 11.2, 11.4, 11.5], "RPBE": [-0.27, 0.11, 11.2, 11.4, 11.5], "bonds_at_the_saddle": "Al–C 2.38 Å", "log10_prefactor": 12.4}, {"step": "RuF5* + Al(CH3)3* → Al(CH3)3F* + RuF4*", "note": "Its top isn't a converged saddle, but is held where a learned potential's was.", "rev-vdW-DF2": [-0.89, 0.81, 3.0, 4.5, 5.6], "r²SCAN+rVV10": [-0.8, 0.77, 3.5, 4.9, 5.9], "optB88-vdW": [-0.95, 0.89, 2.2, 3.8, 5.0], "RPBE": [-0.75, 1.02, 0.8, 2.7, 4.0], "log10_prefactor": 11.7}, {"step": "Al(CH3)3* → Al(CH3)3(g)", "rev-vdW-DF2": [1.85, 1.85, -0.7, 2.6, 4.9], "r²SCAN+rVV10": [2.16, 2.16, -4.0, -0.2, 2.5], "optB88-vdW": [1.77, 1.77, 0.2, 3.3, 5.5], "RPBE": [0.73, 0.73, 11.3, 12.5, 13.1], "log10_prefactor": 18.9}], "H2*": [{"step": "H2* → 2 H*", "rev-vdW-DF2": [-0.52, 0.02, 13.0, 13.1, 13.1], "r²SCAN+rVV10": [-0.66, 0.01, 13.0, 13.1, 13.1], "optB88-vdW": [-0.5, 0.03, 13.0, 13.1, 13.1], "RPBE": [-0.49, 0.02, 13.0, 13.1, 13.1], "bonds_at_the_saddle": "H–H 1.18 Å"}, {"step": "H2* → H2(g)", "rev-vdW-DF2": [0.78, 0.78, 6.4, 7.8, 8.7], "r²SCAN+rVV10": [0.94, 0.94, 4.7, 6.4, 7.5], "optB88-vdW": [0.69, 0.69, 7.4, 8.6, 9.4], "RPBE": [0.56, 0.56, 8.7, 9.7, 10.4], "log10_prefactor": 14.7}, {"step": "H2* + F* → HF* + H*", "values": "as above"}], "CH3*": [{"step": "CH3* → CH2* + H*", "rev-vdW-DF2": [-0.27, 0.3, 10.8, 11.2, 11.5], "r²SCAN+rVV10": [-0.37, 0.31, 10.6, 11.1, 11.4], "optB88-vdW": [-0.24, 0.33, 10.4, 10.9, 11.2], "RPBE": [-0.24, 0.32, 10.6, 11.1, 11.4], "bonds_at_the_saddle": "C–H 1.59 Å", "log10_prefactor": 13.8}, {"step": "CH3* → CH3(g)", "rev-vdW-DF2": [2.2, 2.2, -6.2, -2.2, 0.5], "r²SCAN+rVV10": [2.17, 2.17, -5.8, -1.9, 0.8], "optB88-vdW": [2.08, 2.08, -4.8, -1.1, 1.5], "RPBE": [1.58, 1.58, 0.4, 3.2, 5.2], "log10_prefactor": 17.1}]}, "the_precursor_alone": {"gases_given_off_less_taken_up_per_nm2": {"RuF5(g)": -8.7, "RuF4(g)": 3.7, "AlF(g)": 2.6, "AlF3(g)": 0.56, "[RuF5]2(g)": -0.072}, "left_on_each_nm2": {"F*": 12, "AlF3*": 4.3}, "doubt": "On a real face they may stay, or react in another way.", "one_of_its_routes": "RuF5(g) → RuF4(g) + F*", "steps": [{"step": "RuF5(g) → RuF5*", "rev-vdW-DF2": [-5.42, 0.0, 1.9, 3.3, 3.7], "r²SCAN+rVV10": [-5.55, 0.0, 0.1, 2.0, 3.2], "optB88-vdW": [-5.67, 0.0, 1.5, 3.7], "RPBE": [-3.82, 0.0, 3.8, 3.7, 3.7]}, {"step": "RuF5* → RuF4* + F*, with no saddle by assumption", "values": "as above"}, {"step": "RuF4* → RuF4(g)", "rev-vdW-DF2": [5.24, 5.24, -36.2, -26.7, -20.0], "r²SCAN+rVV10": [5.11, 5.11, -34.9, -25.5, -19.0], "optB88-vdW": [5.46, 5.46, -38.6, -28.6, -21.7], "RPBE": [3.62, 3.62, -19.0, -12.4, -7.9], "log10_prefactor": 19.4}]}, "by_thermodynamics": {"RuF5": {"reaction": "10/3 RuAl(s) + [RuF5]2(g) → 10/3 AlF3(s) + 16/3 Ru(s)", "electronic energy, and free energy at 200, 300 and 400 °C with each gas at 1 bar, in eV": {"rev-vdW-DF2": [-24.64, -23.06, -22.75, -22.44], "r²SCAN+rVV10": [-25.3, -23.71, -23.4, -23.09], "optB88-vdW": [-25.5, -23.91, -23.61, -23.3], "RPBE": [-20.86, -19.27, -18.97, -18.65]}}, "Al(CH3)3": {"reaction": "2 RuAl(s) + Al(CH3)3(g) → Ru2Al3(s) + 3/4 C(s) + 9/4 CH4(g)", "electronic energy, and free energy at 200, 300 and 400 °C with each gas at 1 bar, in eV": {"rev-vdW-DF2": [-2.11, -2.4, -2.47, -2.52], "r²SCAN+rVV10": [-2.29, -2.58, -2.64, -2.7], "optB88-vdW": [-1.95, -2.24, -2.3, -2.36], "RPBE": [-1.98, -2.27, -2.34, -2.4]}}, "H2": "none"}}, "simulated_growth": {"about": "Simulated every 25 °C. Growth is the metal's atoms a nm² in the last cycle, and counts from 0.15. That deposit may then still be changing, by tenfold or more. What one reactant deposits otherwise is named at about that share, and etching is a net loss of the metal. Such rates assume an endless supply of gas. Self-limited growth needn't be saturated, since the cycle may clear the residues that stop a reactant by itself. A window is where growth is self-limited, the metal's share of the deposit is within 9 at.% of the film's, the precursor doesn't go on depositing with its residues, and no foreign solid is named. One is named only if it's favoured at the end of every dose (in unlimited growth, of the precursor's), among the elements and the incomplete set of compounds, nearly all binary, that were calculated. The face also has to hold over one atom a nm² of each of its foreign elements, even if only in whole ligands, so a solid may be favoured within a window too. Of several, the one that gains most for each of its atoms is named, though another may be more stable. Where the cycles swing, and no solid passes that test in all of them, one that passes it in over half of them is named. All four functionals put every checked deposition from a halide, a carbonyl or RuO4 too far uphill, by about half of its enthalpy's mean size, so a lack of growth, or etching, may be false even where they agree.", "doubt": "That rate is an upper bound, and the pressure can be several powers of ten off, so any etching, onset or end of growth there is unsure. Such swings need the model's uniform layer, and may not be real.", "rev-vdW-DF2": {"outcomes": {"50 °C": "no growth of RuAl", "75 to 125 °C": "self-limited growth, off the film's composition, with solid AlF3 favoured", "150 °C": "no growth of RuAl, with solid AlF3 favoured", "175 to 300 °C": "self-limited growth, off the film's composition, with solid AlF3 favoured", "325 °C": "growth, off the film's composition; a dose converts or removes nearly all of the main solid within reach, so the amounts may depend on that assumed depth; the co-reactant by itself, from the clean face, goes on depositing its own metal", "350 °C": "growth, off the film's composition, with solid Al4C3 favoured; the co-reactant by itself, from the clean face, goes on depositing its own metal", "375 °C": "growth, off the film's composition, with solid Al4C3 favoured; a dose converts or removes nearly all of the main solid within reach, so the amounts may depend on that assumed depth; the co-reactant by itself, from the clean face, goes on depositing its own metal", "400 °C": "growth, off the film's composition; a dose converts or removes nearly all of the main solid within reach, so the amounts may depend on that assumed depth; the co-reactant by itself, from the clean face, goes on depositing its own metal", "425 to 650 °C": "the cycles deposit an excess of the co-reactant's metal, off the film's composition; a dose converts or removes nearly all of the main solid within reach, so the amounts may depend on that assumed depth; the co-reactant by itself, from the clean face, goes on depositing its own metal"}, "°C": [100, 150, 250, 350], "Ru in a cycle": [3.4, 0.084, 1.2, 3.4, 4.1, 2.5, 4.2], "Al in a cycle": [0, 0, 0, 0, 0, 5.9, 23], "Ru from the precursor alone": [0, 0, 0, 0, 0, 0, 0], "atoms from Al(CH3)3 alone, in one dose after a long exposure of the clean face": [0, 0, 0.028, 0.054, 0.55, 4.3, 24], "where_the_layer_swings_from_cycle_to_cycle_so_that_the_last_ones'_mean_is_given": "325 °C", "at_50_°C_where_the_cycles_give_no_growth": {"left_on_each_nm2": {"H*": 7.9, "RuF3*": 4.2, "AlF3*": 3.7, "AlH2F*": 0.29}}}, "r²SCAN+rVV10": {"outcomes": {"50 to 75 °C": "no growth of RuAl", "100 to 125 °C": "no growth of RuAl, with solid AlF3 favoured", "150 to 325 °C": "self-limited growth, off the film's composition, with solid AlF3 favoured", "350 °C": "growth, off the film's composition; the co-reactant by itself, from the clean face, goes on depositing its own metal", "375 to 425 °C": "growth; a dose converts or removes nearly all of the main solid within reach, so the amounts may depend on that assumed depth; the co-reactant by itself, from the clean face, goes on depositing its own metal", "450 to 500 °C": "growth, off the film's composition; a dose converts or removes nearly all of the main solid within reach, so the amounts may depend on that assumed depth; the co-reactant by itself, from the clean face, goes on depositing its own metal", "525 to 550 °C": "the cycles deposit an excess of the co-reactant's metal, off the film's composition, with solid Al4C3 favoured; a dose converts or removes nearly all of the main solid within reach, so the amounts may depend on that assumed depth; the co-reactant by itself, from the clean face, goes on depositing its own metal", "575 to 650 °C": "the cycles deposit an excess of the co-reactant's metal, off the film's composition; a dose converts or removes nearly all of the main solid within reach, so the amounts may depend on that assumed depth; the co-reactant by itself, from the clean face, goes on depositing its own metal"}, "°C": [100, 150, 250, 350], "Al in a cycle": [0, 0, 0, 0, 0, 0.0089, 2.9], "Ru from the precursor alone": [0, 0, 0, 0, 0, 0, 0], "atoms from Al(CH3)3 alone, in one dose after a long exposure of the clean face": [0, 0.021, 0, 0.023, 0.14, 1.2, 7.5], "where_the_layer_swings_from_cycle_to_cycle_so_that_the_last_ones'_mean_is_given": "350 to 500 and 600 °C", "at_125_°C_where_the_cycles_give_no_growth": {"left_on_each_nm2": {"F*": 12, "H*": 7.9, "AlF3*": 4.8}, "most_limiting_step": "F* + H* → HF*, in the dose and purge of RuF5. Its barrier on the bare face is 1.59 eV. Made ten times faster both ways, it raises the growth a few cycles later from 0.11 to 0.38, the most of 7 tried that pile up no residue."}}, "optB88-vdW": {"outcomes": {"50 °C": "no growth of RuAl", "75 to 300 °C": "self-limited growth, off the film's composition, with solid AlF3 favoured", "325 °C": "self-limited growth, off the film's composition; a dose converts or removes nearly all of the main solid within reach, so the amounts may depend on that assumed depth", "350 °C": "growth, off the film's composition, with solid Al4C3 favoured; a dose converts or removes nearly all of the main solid within reach, so the amounts may depend on that assumed depth; the co-reactant by itself, from the clean face, goes on depositing its own metal", "375 to 400 °C": "growth, off the film's composition, with solid AlF3 favoured; a dose converts or removes nearly all of the main solid within reach, so the amounts may depend on that assumed depth; the co-reactant by itself, from the clean face, goes on depositing its own metal", "425 °C": "growth, off the film's composition, with solid C favoured; a dose converts or removes nearly all of the main solid within reach, so the amounts may depend on that assumed depth; the co-reactant by itself, from the clean face, goes on depositing its own metal", "450 to 625 °C": "the cycles deposit an excess of the co-reactant's metal, off the film's composition, with solid C favoured; a dose converts or removes nearly all of the main solid within reach, so the amounts may depend on that assumed depth; the co-reactant by itself, from the clean face, goes on depositing its own metal", "650 °C": "the cycles deposit an excess of the co-reactant's metal, off the film's composition; a dose converts or removes nearly all of the main solid within reach, so the amounts may depend on that assumed depth; the co-reactant by itself, from the clean face, goes on depositing its own metal"}, "°C": [100, 150, 250, 350], "Ru in a cycle": [1.7, 0.81, 0.24, 1.5, 3.3, 2.8, 4.4], "Al in a cycle": [0, 0, 0, 0, 0, 6.3, 16], "Ru from the precursor alone": [0, 0, 0, 0, 0, 0, 0], "atoms from Al(CH3)3 alone, in one dose after a long exposure of the clean face": [0.0091, 0, 0.0074, 0.017, 0.1, 0.88, 5.4], "where_the_layer_swings_from_cycle_to_cycle_so_that_the_last_ones'_mean_is_given": "275 and 375 to 400 °C", "at_50_°C_where_the_cycles_give_no_growth": {"left_on_each_nm2": {"H*": 7.9, "RuF3*": 4.2, "AlF3*": 2.3, "AlH2F*": 1.3}}}, "RPBE": {"outcomes": {"50 to 75 °C": "no growth of RuAl, with solid AlF3 favoured", "100 to 125 °C": "self-limited growth, off the film's composition, with solid AlF3 favoured", "150 °C": "self-limited growth, off the film's composition", "175 to 250 °C": "self-limited growth, off the film's composition, with solid C favoured", "275 to 300 °C": "self-limited growth, with solid C favoured; a dose converts or removes nearly all of the main solid within reach, so the amounts may depend on that assumed depth", "325 to 450 °C": "self-limited growth, off the film's composition, with solid C favoured; a dose converts or removes nearly all of the main solid within reach, so the amounts may depend on that assumed depth", "475 °C": "growth, off the film's composition, with solid C favoured; a dose converts or removes nearly all of the main solid within reach, so the amounts may depend on that assumed depth; the co-reactant by itself, from the clean face, goes on depositing its own metal", "500 to 650 °C": "the cycles deposit an excess of the co-reactant's metal, off the film's composition; a dose converts or removes nearly all of the main solid within reach, so the amounts may depend on that assumed depth; the co-reactant by itself, from the clean face, goes on depositing its own metal"}, "°C": [100, 150, 250, 350], "Ru in a cycle": [0.17, 1.7, 4.7, 8.5, 14, 17], "Al in a cycle": [0, 0, 0.24, 1.3, 9.0, 28, 37], "Ru from the precursor alone": [0, 0, 0, 0, 0, 0, 0], "atoms from Al(CH3)3 alone, in one dose after a long exposure of the clean face": [0, 0, 0, 0, 0.025, 0.081, 0.46], "where_the_layer_swings_from_cycle_to_cycle_so_that_the_last_ones'_mean_is_given": "150 °C", "at_75_°C_where_the_cycles_give_no_growth": {"left_on_each_nm2": {"F*": 8.4, "AlF3*": 4.8, "H*": 1.5}, "most_limiting_step": "None was confirmed. Making Al(CH3)3* + F* → Al(CH3)3F* ten times faster both ways raises the growth a few cycles later from 0.00015 to 0.021, the most of 31 tried that pile up no residue, but that gain fades. No other step was followed so long."}}, "rev-vdW-DF2, if every adsorbate crowds every other": {"50 to 225 °C": "no growth of RuAl, with solid AlF3 favoured", "250 to 300 °C": "self-limited growth, off the film's composition, with solid AlF3 favoured", "325 to 375 °C": "self-limited growth, off the film's composition", "400 °C": "self-limited growth, off the film's composition; a dose converts or removes nearly all of the main solid within reach, so the amounts may depend on that assumed depth", "425 °C": "self-limited growth, off the film's composition, with solid C favoured; a dose converts or removes nearly all of the main solid within reach, so the amounts may depend on that assumed depth", "450 to 650 °C": "self-limited growth, off the film's composition"}, "rev-vdW-DF2, if a metal atom can join or leave the film with one halogen, as at a kink": {"50 °C": "no growth of RuAl", "75 to 125 °C": "self-limited growth, off the film's composition, with solid AlF3 favoured", "150 °C": "no growth of RuAl, with solid AlF3 favoured", "175 to 300 °C": "self-limited growth, off the film's composition, with solid AlF3 favoured", "325 °C": "growth, off the film's composition; a dose converts or removes nearly all of the main solid within reach, so the amounts may depend on that assumed depth; the co-reactant by itself, from the clean face, goes on depositing its own metal", "350 °C": "growth, off the film's composition, with solid Al4C3 favoured; the co-reactant by itself, from the clean face, goes on depositing its own metal", "375 °C": "growth, off the film's composition, with solid Al4C3 favoured; a dose converts or removes nearly all of the main solid within reach, so the amounts may depend on that assumed depth; the co-reactant by itself, from the clean face, goes on depositing its own metal", "400 °C": "growth, off the film's composition; a dose converts or removes nearly all of the main solid within reach, so the amounts may depend on that assumed depth; the co-reactant by itself, from the clean face, goes on depositing its own metal", "425 to 650 °C": "the cycles deposit an excess of the co-reactant's metal, off the film's composition; a dose converts or removes nearly all of the main solid within reach, so the amounts may depend on that assumed depth; the co-reactant by itself, from the clean face, goes on depositing its own metal"}}, "one_simulated_cycle": {"about": "Only the largest amounts are given.", "doses": [{"dose": "RuF5", "gases_given_off_less_taken_up": {"RuF4(g)": 2.4, "[RuF5]2(g)": -1.7, "HF(g)": 0.1, "RuF5(g)": -0.082, "[RuF5]3(g)": -0.012}, "left_after_its_purge": {"F*": 12, "AlF3*": 4.8}, "change_in_solids": {"Ru(s)": 1.2}}, {"dose": "Al(CH3)3", "gases_given_off_less_taken_up": {"HF(g)": 0.18, "Al(CH3)3(g)": -0.17, "Al(CH3)2F(g)": 0.17, "H2(g)": 0.056, "CH3(g)": 0.053, "C2H2(g)": 0.031}, "left_after_its_purge": {"F*": 12, "AlF3*": 4.8}, "change_in_solids": {}}, {"dose": "H2", "gases_given_off_less_taken_up": {"HF(g)": 7.8, "H2(g)": -4.0, "C2H4(g)": 0.024, "CH4(g)": 0.015}, "left_after_its_purge": {"AlF3*": 4.7, "F*": 4.0, "H*": 0.099, "AlF2*": 0.08}, "change_in_solids": {}}]}, "simulated_window_up_to_400_°C": {"rev-vdW-DF2": "none", "r²SCAN+rVV10": "none", "optB88-vdW": "none", "RPBE": "none", "agreement": "No functional has one.", "rev-vdW-DF2, if every adsorbate crowds every other": "none", "rev-vdW-DF2, if a metal atom can join or leave the film with one halogen, as at a kink": "none", "self-limited growth, without the window's other conditions": {"r²SCAN+rVV10": "150 to 325 °C", "optB88-vdW": "75 to 325 °C", "RPBE": "100 to 400 °C"}}}